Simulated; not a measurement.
{"formula": "Mg2ScO2(BO3)", "space_group": "Pbam", "property": "large polarons", "method": {"name": "r²SCAN, by Fröhlich's model and Feynman's solution of it, from the band masses, the Born charges and the vibrations at Γ", "program": "dft", "known_error": "In our tests on six simple semiconductors and halides, the electrons' coupling lay within 20% of the value that follows from measurements in five (listed by Devreese, arXiv:cond-mat/0004497) and was half of it in CuCl (whose measured phonon we took from memory), and holes, edges of d or f bands and compounds of Pb, Bi or Po weren't tested."}, "notes": ["Masses are in electron masses, at the polar phonons' energy from each band edge, and α is the Fröhlich coupling. The model leaves out short-range forces, which can trap a carrier whatever its α.", "Here k is in the reciprocal vectors of the cell that is given.", "The remaining notes are on the crystal's structure and ground state.", "The gap in r²SCAN is typically 20 to 30% too narrow, by our tests."], "values": {"electron_frohlich_coupling": 4.2, "electron_polaron_binding_meV": 380, "electron_polaron_mass_m_e": null, "hole_frohlich_coupling": 5.36, "hole_polaron_binding_meV": 489, "hole_polaron_mass_m_e": null, "mean_longitudinal_polar_phonon_meV": 84}, "structure": {"cell": {"a": 9.385, "b": 12.423, "c": 3.089}, "sites": [["Mg", "2a", 0, 0, 0], ["Mg", "2d", 0, 0.5, 0.5], ["Mg", "4g", 0.0048, 0.283, 0], ["Sc", "4h", 0.2379, 0.1184, 0.5], ["B", "4h", 0.2215, 0.8603, 0.5], ["O", "4g", 0.1026, 0.1431, 0], ["O", "4g", 0.1125, 0.5772, 0], ["O", "4h", 0.1312, 0.356, 0.5], ["O", "4h", 0.1437, 0.7651, 0.5], ["O", "4h", 0.148, 0.957, 0.5]], "relaxed_in": "r²SCAN", "starting_structure": "a guess, made by putting other elements into another crystal's structure, and relaxing or resizing it with learned potentials"}, "ground_state": {"method": "r²SCAN", "program": "dft", "energy_above_hull_meV_per_atom": 1, "magnetic_order": "none"}, "notes_on_the_results": {"notes": ["ε∞ is 3.24 and ε₀ is 10.7, and 1/ε∞ − 1/ε₀, as a mean over directions, is 0.214. The longitudinal polar modes that screen most lie between 59 and 164 meV.", "Electrons, at Γ: the conductivity mass is 1.9, and α uses ⟨√m⟩² = 2.3. Summed over the polar modes, α is 4.20, and with a mean phonon of 85 meV the length √(ħ/2mω) is 4.4 Å. The polaron is bound by 380 meV, and its mass is 8.2. With the band's anisotropy, the coupling adds to the polaron's mass, to first order, as α = 6.11 would in a round band. By direction and band, the masses run from about 0.70 to 8.3 or more, so one mass stands for them only roughly. The polaron's mass counts as no value, since at so strong a coupling it rises steeply with any error in α, and the carrier may trap itself.", "Holes, at a point near k = (0, 0, 0.1): the conductivity mass is 4.0, and α uses ⟨√m⟩² = 3.7, over 2 bands. Summed over the polar modes, α is 5.36, and with a mean phonon of 84 meV the length √(ħ/2mω) is 3.5 Å. The polaron is bound by 489 meV, and its mass is 29. With the band's anisotropy, the coupling adds to the polaron's mass, to first order, as α = 6.91 would in a round band. The bands' mixing, which is left out, would make the polaron heavier. By direction and band, the masses run from about 1.6 to 44 or more, so one mass stands for them only roughly. The polaron's mass counts as no value, since at so strong a coupling it rises steeply with any error in α, and the carrier may trap itself.", "Each band within 0.12 eV of an edge is calculated out to 0.4 Å⁻¹ from it, and interpolated smoothly between the calculated directions. The conductivity mass is from the carriers' mean squared speed in those bands, by Boltzmann's weights. Their kT is set to two fifths of the phonons' energy, so that a parabolic band's current would be carried at that energy.", "For the coupling and the range of masses, a band is taken as a parabola in each direction, which understates α and the polaron's mass where it flattens further out. Where it doesn't reach the phonons' energy, the parabola is fitted where it comes nearest to that, and is rough. In the coupling, a split-off band counts by its Boltzmann factor at 300 K, or is left out if it's over 0.04 eV away and flat in some direction. A polaron's mass is the conductivity mass times the factor that Feynman's whole solution gives for the ellipsoid that best fits its band."]}, "run_times": {"this_property": ["r²SCAN DFPT Γ-point phonons, permittivity and Born charges with their ground state (36 atoms, 24 k-points, further k-points of its own for the field's response): 2.6 min on 16 vCPUs (Intel Xeon).", "r²SCAN single point with band energies, 2 runs (36 atoms, 24 k-points): 31 s (bands at 56 k-points) and 38 s (bands at 106 k-points) on 16 vCPUs (Intel Xeon).", "r²SCAN single point with band energies (36 atoms, 24 k-points, bands at 1 k-point): 22 s on 4 vCPUs (Intel Xeon).", "Together these used 62 vCPU-minutes."]}}